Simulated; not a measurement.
{"formula": "Cs3SbO3", "space_group": "P2_13", "property": "second-order optical susceptibility", "method": {"name": "r²SCAN perturbation theory to third order, for the electrons at low frequency with the ions held, on the structure from r²SCAN+rVV10", "program": "The DFT code, with our own scripts for the figures over directions", "known_error": "In our tests on 17 crystals with gaps over 1.5 eV in r²SCAN, a main entry was typically 15% from the one measured with infrared light and at worst 3 times it, in NaNO₂, and small entries were far rougher."}, "notes": ["The response has local fields but no excitons, and keeps r²SCAN's own gap, which is about 3.6 eV on its k-mesh, though a mesh can miss the band edges.", "d is half of χ⁽²⁾, in Voigt's notation with x, y and z along a, b and c. Symmetry, and Kleinman's at low frequency, gives the entries that aren't listed, and all change sign in the inverted crystal.", "A powder's d is Kurtz and Perry's root mean square over orientations, which ignores phase matching. The largest d is a size, without its sign.", "Miller's ratio is the powder's d over the cube of the mean linear susceptibility.", "A direction in square brackets is a lattice vector's.", "The values leave out spin–orbit coupling.", "The remaining notes are on the crystal's structure and ground state.", "The gap in r²SCAN+rVV10 is typically 20 to 30% too narrow, by our tests."], "caution": "The crystal's structure or ground state is in some doubt; see the notes after the results.", "structure": {"cell": {"a": 9.078}, "sites": [["Cs", "4a", 0.02, 0.02, 0.02], ["Cs", "4a", 0.2736, 0.2736, 0.2736], ["Cs", "4a", 0.7779, 0.7779, 0.7779], ["Sb", "4a", 0.5046, 0.5046, 0.5046], ["O", "12b", 0.0057, 0.2062, 0.4595]], "relaxed_in": "r²SCAN+rVV10", "starting_structure": "a measured one from the Crystallography Open Database"}, "values": {"powder_d_pm_per_V": 0.18, "largest_d_with_pump_and_harmonic_polarised_alike_pm_per_V": 0.24, "light_polarised_for_that_d": "along [111]", "d_pm_per_V": {"d14": -0.21}, "refractive_index": 1.808, "miller_ratio_pm_per_V": 0.015}, "ground_state": {"method": "r²SCAN+rVV10", "program": "dft", "energy_above_hull_meV_per_atom": 0, "magnetic_order": "none"}, "notes_on_the_results": {"notes": ["The remaining notes are on the crystal's structure and ground state.", "Learned potentials relaxed some other structures of this formula and put them higher, and DFT didn't calculate them, so one may still be lower."]}, "run_times": {"this_property": ["r²SCAN DFPT Raman tensors and χ⁽²⁾ with their ground state (28 atoms, 2×2×2 k-mesh, further k-points of its own for the field's response): 5.5 min on 16 vCPUs (Intel Xeon)."]}}